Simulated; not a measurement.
{"formula": "Mn2(PO4)F", "space_group": "C2/c", "property": "lattice thermal conductivity", "of": {"temperature_K": 300}, "method": {"name": "the phonons' Boltzmann equation with three-phonon, four-phonon and isotope scattering but none by spins, and wave-like tunnelling between branches, on forces from r²SCAN+U", "program": "The DFT code, phono3py 4.13 and FourPhonon 1.3, with our own scripts for the force constants", "known_error": "In our tests near 300 K, some in PBEsol, crystals that were too anharmonic for this method or had imaginary modes came out at 0.3 to 4 times the measured value."}, "notes": ["The forces are those of the ferrimagnetic state that was calculated, at 0 K. Heat that the spins carry is left out, and so is their scattering of phonons. That scattering would lower the lattice's part, above all where the spins are disordered. In our test at 300 K, MnF₂, MnO and MnTe, and NiO and Fe₂O₃ with a U, came out at 0.7 to 1.4 times their measured conductivities, but Cr₂O₃ at 3.4 times.", "An element's sites are numbered in the order in which the structure lists them.", "Wavevectors q are in the reciprocal axes of the conventional cell.", "The remaining notes are on the crystal's structure and ground state.", "In our tests on oxides of divalent Mn or Ni, the gap in r²SCAN with a U was mostly too narrow, by up to 1.8 eV.", "r²SCAN+U can choose the wrong magnetic order, or give one to a crystal that really has none."], "caution": "Some of these results are doubtful; see the notes after them.", "structure": {"cell": {"a": 13.455, "b": 6.519, "c": 10.133, "beta": 120.19}, "sites": [["Mn", "8f", 0.0554, 0.2345, 0.4951], ["Mn", "8f", 0.1555, 0.3964, 0.8507], ["P", "8f", 0.1757, 0.0935, 0.3064], ["O", "8f", 0.0839, 0.0356, 0.1422], ["O", "8f", 0.1325, 0.2814, 0.3559], ["O", "8f", 0.1936, 0.0829, 0.9174], ["O", "8f", 0.2105, 0.3554, 0.6879], ["F", "8f", 0.0137, 0.4059, 0.8916]], "relaxed_in": "r²SCAN+U (U = 1.7 eV on Mn)", "starting_structure": "a measured one from the Crystallography Open Database"}, "values": {"conductivity_W_per_m_K": null}, "ground_state": {"method": "r²SCAN+U", "program": "dft", "energy_above_hull_meV_per_atom": 0, "magnetic_order": "ferrimagnetic"}, "notes_on_the_results": {"notes": ["The conductivity isn't settled, since the calculation gives its phonons a mean width of 8.6% of their frequencies, which is too wide for the method, whose limit is 8%. That width may be the method's error, since the crystal has stiff bonds, with phonons up to 1126 cm⁻¹, and where such bonds swing, as in a molecular ion, this method can overstate four-phonon scattering. Without four-phonon scattering, whose calculated rates are unsure once they are so high, the mean width would be 5.5%. The fitted force constants give no imaginary phonon.", "The solution itself came to 1.23 W/(m K), as a mean over directions. That and the figures below may be far off, and count as no values. In our tests, crystals that were too anharmonic mostly came out at 0.4 to 0.9 times their measured conductivities, but CuI at 4 times. The force constants were fitted to the forces in 70 randomly displaced supercells, with Born charges found by perturbation theory with PBEsol+U, on the crystal as relaxed in that, with a U of 3.9 eV on Mn.", "By direction, the solution came to 1.31 W/(m K) along a, 1.09 along b and 1.39 along c, and its principal values are 1.09, 1.19 and 1.41. The lowest lies along b.", "The heat capacity is 2.50 MJ/(m³ K). In displacements as large as classical thermal motion's, the cubic forces are 14% of the harmonic ones. The strongest bonds set that figure, which says little of a loosely held atom. Over all the modes, most of which carry little heat, the phonons' widths are on average 8.6% of their frequencies, and would be 5.5% without four-phonon scattering. Four-phonon collisions make 31% of the scattering of those that carry the heat.", "Half of the heat is carried by phonons below 70 cm⁻¹, and nine tenths below 302, in a spectrum that reaches 1126 and whose widest gap runs from 619 to 955. Half is carried by free paths of over 1.5 nm, in modes that hold 1.2% of the heat capacity. Half is carried by phonons that are faster than 2.5 km/s, and half by those that live longer than 0.82 ps. These medians follow whichever modes still carry the heat, so more scattering can raise them.", "By frequency, in steps of 50 cm⁻¹ from zero, the shares of the heat are 33, 26, 10, 9, 7, 5, 4, 1 and 1%, with 5% above 450. By branch, counted from the lowest at each wavevector, the first 6 carry 16, 22, 7, 10, 2 and 2%, and the other 90 together 42%.", "These are the 8 modes with the largest shares of the heat on this mesh of 210 wavevectors, each with its number of equivalent wavevectors, its frequency, speed and lifetime, and their joint share: branch 1 at q = (1/3, 0, 0), ×2, 31 cm⁻¹, 3.2 km/s, 13 ps, 5.0%; branch 3 at q = (0, 0, 1/5), ×2, 50 cm⁻¹, 6.2 km/s, 2.6 ps, 3.5%; branch 2 at q = (0, 0, 1/5), ×2, 25 cm⁻¹, 3.3 km/s, 9.0 ps, 3.4%; branch 4 at q = (0, 1/7, 0), ×2, 48 cm⁻¹, 5.8 km/s, 2.5 ps, 2.9%; branch 1 at q = (0, 1/7, 1/5), ×4, 33 cm⁻¹, 3.1 km/s, 4.2 ps, 2.4%; branch 2 at q = (1/3, 0, −1/5), ×2, 26 cm⁻¹, 3.0 km/s, 6.9 ps, 2.4%; branch 1 at q = (0, 0, 1/5), ×2, 25 cm⁻¹, 3.5 km/s, 5.6 ps, 2.3%; branch 4 at q = (1/3, 0, −1/5), ×2, 58 cm⁻¹, 6.2 km/s, 1.4 ps, 2.1%. The modes nearest Γ also stand for the longer waves that the mesh misses, so their shares, and those of the lowest frequencies, depend on the mesh. The four-phonon rates are sampled at random, so the lifetime and share of a mode that is scattered mostly that way can be far off.", "It would be 31% higher without four-phonon scattering, the same with one isotope of each element, and the same by relaxation times, which treat every collision as resisting the flow. Tunnelling between modes gives 58% of it, or 0.71 W/(m K), which is left out of the shares of the heat above. Our own correction for the longest sound waves, which phono3py's mesh samples poorly, gives 6% of the conductivity. In grains of 100 nm, whose walls scatter every phonon, it is 1.19 W/(m K), or 97% as much. That includes 0.71 W/(m K) of tunnelling, which was calculated again with the walls' scattering added to the modes' widths. Of the heat in those grains, tunnelling aside, half is carried below 80 cm⁻¹ and nine tenths below 312, and the lowest three branches carry 41%. With tunnelling, the conductivity within such a grain is 1.26 W/(m K) along a, 1.07 along b and 1.35 along c. Tunnelling isn't calculated again for the mean values without four-phonon scattering and with one isotope of each element, but is held at 0.71 W/(m K).", "By the fitted force constants, the lowest optical mode at Γ is 34 cm⁻¹, with 69% of its kinetic energy on F and 24% on Mn (18% on Mn1); and the lowest mode of the waves that double the cell, at q = (1/2, 1/2, 0), is 42 cm⁻¹, with 70% of its kinetic energy on F and 24% on Mn (12% on Mn2 and 12% on Mn1). Under 40 cm⁻¹ the fit can be off by tens of cm⁻¹, and can hide a weak instability. A mode can be low because its atoms are heavy, so these shares needn't show which atom is held most loosely.", "At 300 K its phonons are strongly damped. Heat then also shifts their frequencies, which is left out, and can change the value by a third or more. The widths and the four-phonon share may be too high, and the conductivity too low, since the crystal has stiff bonds, with phonons up to 1126 cm⁻¹, and where such bonds swing, as in a molecular ion, this method can overstate four-phonon scattering.", "A separate calculation of its harmonic spectrum, by frozen waves, found no imaginary mode at its own wavevectors.", "The remaining notes are on the crystal's structure and ground state.", "Its opposed Mn moments are equal, as in an antiferromagnet, and it counts as ferrimagnetic only because no symmetry relates their sites."]}, "run_times": {"this_property": ["Drawing of randomly displaced supercells: 4 s on 4 vCPUs (AMD EPYC).", "r²SCAN+U single point, 74 runs (spin-polarised): from 15 s (96 atoms, 2 k-points) to 4.1 min (160 atoms, 6 k-points) on 16 vCPUs, summing to 50 min.", "PBEsol+U single point (32 atoms, 30 k-points, spin-polarised): 23 s on 4 vCPUs (AMD EPYC).", "PBEsol+U single point (32 atoms, 108 k-points, spin-polarised): 24 s on 16 vCPUs (AMD EPYC).", "PBEsol+U relaxation (32 atoms, 30 k-points, spin-polarised, 5 steps): 20 s on 16 vCPUs (AMD EPYC).", "PBEsol+U single point with band energies, 2 runs (32 atoms, 108 k-points, spin-polarised): 32 s (bands at 22 k-points) and 37 s (bands at 64 k-points) on 16 vCPUs (AMD EPYC).", "PBEsol+U DFPT permittivity and Born charges with their ground state (32 atoms, 30 k-points, further k-points of its own for the field's response, spin-polarised): 2.0 min on 16 vCPUs (AMD EPYC).", "phono3py and FourPhonon, phonon Boltzmann transport with three-phonon scattering and randomly sampled four-phonon processes, after a fit of force constants to given forces (32 atoms, 210 three-phonon q-points): 13 min on 16 vCPUs (AMD EPYC).", "Together these used 18 vCPU-hours."]}}